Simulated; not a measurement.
{"formula": "MgIn2", "space_group": "Cmcm", "property": "Bader charges", "method": {"name": "r²SCAN, with Bader's analysis of the density", "program": "our DFT code", "known_error": "In our tests on over 100 crystals, our DFT code's and VASP's mean charges of an element differed by 0.01 e in the median, and by about 0.3 e at most, in perchlorates, where our DFT code's match a calculation with all the electrons."}, "notes": ["A Bader charge is not an oxidation state: in a salt it's usually smaller, and in an alloy it also counts how the atoms share the space.", "Our own script averages the atoms' charges, and gives any maximum of the density on a bond between two like atoms of a non-metal or metalloid to those atoms.", "Electrons between the atoms, as in an electride, count as an atom's unless the density has a maximum there."], "caution": "The crystal's structure or ground state is in some doubt; see the notes after the results.", "values": {"mean_charges_e": {"Mg": 1.41, "In": -0.7}, "mean_basin_volumes_Å3": {"Mg": 8.8, "In": 32.2}}, "structure": {"cell": {"a": 9.39, "b": 5.571, "c": 5.606}, "sites": [["Mg", "4c", 0, 0.2289, 0.25], ["In", "8g", 0.1677, 0.7313, 0.25]], "relaxed_in": "r²SCAN", "starting_structure": "a calculated one from the Materials Project"}, "ground_state": {"method": "r²SCAN", "program": "our DFT code", "energy_above_hull_meV_per_atom": 55, "magnetic_order": "none"}, "notes_on_the_results": {"notes": ["The remaining notes are on the crystal's structure and ground state.", "Another structure of this formula, one built by analogy with a form of MgAl₂, in space group I4_1/amd, lies 36 meV per atom below the crystal."]}, "run_times": {"this_property": ["Our DFT code, r²SCAN single point with Bader charges (6 atoms, 640 k-points): 12 s on 16 vCPUs (Intel Xeon)."]}}